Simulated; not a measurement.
{"formula": "Ga3BN4", "space_group": "Cm", "property": "Bader charges", "method": {"name": "r²SCAN, with Bader's analysis of the density", "program": "our DFT code", "known_error": "In our tests on over 100 crystals, our DFT code's and VASP's mean charges of an element differed by 0.01 e in the median, and by about 0.3 e at most, in perchlorates, where our DFT code's match a calculation with all the electrons."}, "notes": ["Sites are numbered by element in the order of the structure's list, and are given only where an element's atoms differ by 0.05 e or more.", "A Bader charge is not an oxidation state: in a salt it's usually smaller, and in an alloy it also counts how the atoms share the space.", "Our own script averages the atoms' charges, and gives any maximum of the density on a bond between two like atoms of a non-metal or metalloid to those atoms.", "The remaining notes are on the crystal's structure and ground state.", "The gap in r²SCAN is typically 20 to 30% too narrow, by our tests."], "caution": "The crystal's structure or ground state is in some doubt; see the notes after the results.", "structure": {"cell": {"a": 11.122, "b": 3.045, "c": 5.264, "beta": 117}, "sites": [["Ga", "2a", 0, 0, 0], ["Ga", "2a", 0.2404, 0, 0.5795], ["Ga", "2a", 0.4822, 0, 0.4809], ["B", "2a", 0.7351, 0, 0.0501], ["N", "2a", 0.0517, 0, 0.3894], ["N", "2a", 0.2871, 0, 0.256], ["N", "2a", 0.5748, 0, 0.8993], ["N", "2a", 0.8011, 0, 0.8373]], "relaxed_in": "r²SCAN", "starting_structure": "an ordered model of a disordered alloy, made by putting other elements into a structure from the Materials Project or the Crystallography Open Database and relaxing it with the learned potential PET-OMat"}, "values": {"mean_charges_e": {"Ga": 1.65, "B": 2.13, "N": -1.77}, "charges_of_unlike_sites_e": {"N1": -1.68, "N2": -1.76, "N3": -1.82, "N4": -1.81}, "mean_basin_volumes_Å3": {"Ga": 8.8, "B": 2.4, "N": 12.6}}, "ground_state": {"method": "r²SCAN", "program": "our DFT code", "energy_above_hull_meV_per_atom": 271, "magnetic_order": "none"}, "notes_on_the_results": {"notes": ["The remaining notes are on the crystal's structure and ground state.", "Another structure of this formula, one from the Materials Project in space group P-43m, lies 45 meV per atom below the crystal."]}, "run_times": {"this_property": ["Our DFT code, r²SCAN single point with Bader charges (8 atoms, 480 k-points): 18 s on 4 vCPUs (AMD EPYC)."]}}